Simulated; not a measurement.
{"material": "amorphous SiO₂/largely crystalline HfO₂ with an oxide layer of 75% Ta and 25% Pm", "family": "dipole layers between amorphous silica and largely crystalline hafnia", "design": {"dopant": "Pm", "codopant": "Ta", "share": 75}, "added_cations_1e14_per_cm2": {"Pm": 1.81, "Ta": 5.44}, "method": "Learned potentials made this structure. NEP89 quenched the two films, and PET-MAD relaxed them, and then, with every mass set to 25 u, melted the middle of the stack at 5000 K, held it at 3200 K for 4.5 ps, cooled it to 1400 K in 9 ps and then to 100 K, and relaxed it. r²SCAN in our DFT code at 500 eV (PAW, Γ point, dipole correction) then relaxed it for up to 12 steps, towards 0.12 eV/Å. Atoms tagged 0 stayed where the potentials put them, and those tagged 2 moved as one body. The undoped stacks' and crystalline oxides' values were calculated beforehand in our DFT code, with the same PAW files. A threshold shift is the vacuum step of a blank, which is the same stack with a layer of HfO₂, less this stack's. The learned potential is poor for open 4f shells, so it melted La in place of Pm, and only the DFT relaxation tells the two apart. There Pm is trivalent, with its 4f electrons held in the core, so their levels are left out of the gap.", "check_against_measurements": "This method missed its check: for six elements, differences between mean shifts were 0.32 V off, where 0.25 was allowed and predicting no change gives 0.44. That supports a large change's direction, and not its size. The other quantities are unchecked. No measured shift was compared for Pm.", "limits": "There is no silicon channel, gate metal or fixed charge, and the layer was put at the interface by hand. The potentials have no explicit long-range electrostatics. PET-MAD's energies favour large dipoles more than r²SCAN's do, so it probably exaggerates differences between layers. The slab's free faces can set its gap. The melt's height is fixed by an assumed volume for each oxide, which the added thickness mostly repeats.", "note": "This is one small glass. Its step scatters from glass to glass by 0.6 to 1.2 V, depending on the layer, so only the mean of many is a prediction. A state's shares are as our DFT code divides it among the atoms, and another division would give other shares.", "caution": "Some of these results are doubtful; see the notes after them.", "zero_of_the_shifts": "The blank only adds HfO₂ to HfO₂, which should shift nothing, yet its vacuum step lies 0.26 ± 0.05 V from that of the stack with no layer, for an unknown cause. So the zero of these shifts is unsure by about that much, and those from the blank were mostly more negative than the measured ones. This layer's mean shift is negative from the blank and positive from the stack with no layer, so the calculation doesn't show which way it moves a threshold.", "threshold_shift_of_all_cells_V": {"mean": -0.23, "standard_error": 0.068, "cells": 128, "mean_from_the_stack_with_no_layer": 0.035}, "r2SCAN": {"vacuum_step_hafnia_less_silica_eV": -0.093, "slab_gap_eV": 3.221, "highest_filled_state_shares": {"Si": 0.0, "O": 0.95, "Hf": 0.05, "Ta": 0.0, "Pm": 0.0}, "lowest_empty_state_shares": {"Si": 0.01, "O": 0.35, "Hf": 0.04, "Ta": 0.57, "Pm": 0.02}, "threshold_shift_V": -1.451, "largest_force_left_eV_per_angstrom": 0.06, "dopants": {"Pm": {"effective_coordination_number": 3.97, "oxygen_bond_angstrom": 2.285, "share_of_its_oxygens_on_Si": 0.89, "share_of_its_oxygens_on_Hf": 0.0}, "Ta": {"effective_coordination_number": 4.61, "oxygen_bond_angstrom": 1.911, "share_of_its_oxygens_on_Si": 0.26, "share_of_its_oxygens_on_Hf": 0.67}}, "Si_O_Si_bridges": 41, "oxygens_on_one_Si": 14, "O_O_bonds": 0}, "structure_from_the_learned_potentials": {"cell_angstrom": [10.5, 10.5, 29.0], "elements": "Si O Si Si Si O O O O Si O O Si O O O O O Si O O Si O O Si Si O Si O Si O O O O Si O O Si O Si O O O Si Si O Si Si Si O Si O O O Si O O O O O O O O Si O O O O O Si O O Hf O Hf O O O O O O Hf O O O Hf Hf O Hf O O Hf Hf Hf O O Hf O Hf O O Hf Hf Hf O Hf O O O Hf O O Hf Hf Hf O O O O O O Hf O O Hf O O O O O O O O O O Hf O O Hf Hf O O O O Ta O Ta O Pm O O Ta O O Ta Ta O O O O O O Ta O O O Pm O O O", "tags": "00001001110001000001110011011001110110111000011011000011100110111100100022121212221221212222211121112112212222112212212112211122222111111211111111111111111111111111111111", "positions_angstrom": [[8.664, 9.329, 6.004], [10.185, 8.838, 5.943], [7.684, 6.596, 5.857], [7.259, 2.282, 8.283], [7.752, 8.788, 11.422], [2.057, 10.131, 5.925], [5.978, 1.662, 7.489], [2.914, 7.007, 12.071], [3.732, 9.537, 11.908], [2.732, 2.335, 8.912], [9.453, 3.037, 5.01], [3.985, 9.291, 7.4], [4.941, 5.082, 6.03], [10.086, 10.166, 9.287], [10.035, 4.465, 7.259], [1.264, 8.725, 7.989], [8.048, 9.364, 7.524], [1.68, 3.224, 8.056], [7.469, 8.053, 8.324], [4.59, 3.756, 12.349], [3.557, 7.699, 9.709], [4.794, 2.223, 12.776], [6.226, 5.941, 5.514], [8.746, 0.332, 5.394], [5.298, 4.418, 8.99], [2.914, 8.308, 11.165], [8.416, 2.32, 7.168], [9.121, 0.622, 10.191], [4.02, 3.336, 9.219], [5.539, 1.998, 5.943], [4.389, 0.881, 5.673], [0.308, 6.121, 12.043], [10.249, 7.462, 9.748], [7.834, 1.278, 9.438], [3.386, 0.126, 6.714], [2.123, 2.004, 10.414], [0.695, 5.054, 9.711], [2.026, 5.938, 5.878], [8.67, 10.146, 11.414], [5.086, 10.178, 11.202], [6.738, 3.67, 8.898], [6.88, 1.986, 5.021], [7.811, 8.13, 5.256], [4.512, 8.522, 8.701], [0.859, 4.606, 8.173], [10.012, 1.894, 10.667], [0.866, 2.153, 11.518], [1.22, 8.806, 6.367], [10.133, 6.05, 10.54], [5.33, 5.36, 10.279], [9.922, 4.499, 5.63], [8.8, 5.603, 5.235], [1.813, 5.718, 7.478], [5.887, 7.891, 8.183], [9.142, 9.441, 16.346], [1.042, 3.687, 12.044], [6.273, 9.298, 11.813], [4.932, 5.23, 7.634], [3.539, 5.602, 5.412], [1.553, 9.038, 10.656], [0.647, 1.266, 12.871], [0.9, 5.006, 5.114], [4.939, 9.846, 9.634], [0.524, 8.85, 9.416], [7.74, 8.216, 9.884], [8.056, 7.54, 12.365], [4.967, 3.49, 5.719], [1.839, 7.519, 5.624], [1.292, 5.169, 17.645], [8.409, 1.913, 5.596], [7.998, 6.759, 7.472], [3.024, 1.074, 7.958], [6.176, 5.201, 22.464], [7.287, 3.451, 22.174], [5.249, 3.519, 19.635], [10.009, 10.449, 21.976], [7.505, 9.395, 16.521], [7.618, 1.702, 23.988], [9.824, 2.39, 15.971], [4.809, 1.699, 23.94], [10.008, 3.444, 21.972], [3.511, 10.448, 23.563], [3.219, 7.268, 19.455], [2.039, 10.448, 22.171], [7.289, 10.453, 22.174], [1.289, 6.963, 19.48], [0.924, 1.698, 22.453], [3.387, 6.188, 15.881], [0.926, 8.698, 22.455], [2.367, 8.699, 23.985], [2.366, 1.701, 23.979], [8.764, 3.448, 23.561], [0.926, 5.197, 22.454], [1.456, 3.438, 19.148], [9.001, 4.528, 13.526], [6.683, 4.162, 16.219], [6.176, 8.703, 22.462], [2.189, 2.787, 17.327], [5.097, 6.934, 19.656], [1.307, 7.773, 17.402], [4.76, 10.451, 21.98], [2.262, 4.281, 16.024], [6.606, 10.474, 19.666], [8.763, 10.451, 23.562], [7.62, 5.2, 23.99], [3.461, 10.411, 14.505], [10.061, 1.699, 23.932], [4.81, 5.2, 23.938], [2.038, 6.948, 22.172], [6.173, 1.702, 22.463], [5.127, 2.599, 17.837], [1.761, 0.624, 15.528], [3.512, 6.948, 23.564], [3.509, 3.448, 23.563], [0.174, 10.439, 19.446], [10.006, 6.947, 21.972], [4.81, 8.698, 23.935], [5.32, 9.63, 14.588], [2.367, 5.198, 23.984], [9.513, 7.892, 16.009], [9.023, 5.063, 16.457], [8.766, 6.949, 23.563], [7.62, 8.705, 23.989], [5.992, 5.268, 20.418], [5.294, 5.56, 16.552], [1.213, 5.104, 20.295], [4.758, 6.949, 21.979], [10.062, 5.197, 23.929], [4.758, 3.449, 21.98], [2.039, 3.45, 22.167], [10.062, 8.694, 23.931], [4.23, 3.932, 15.669], [0.747, 8.714, 20.286], [6.129, 1.748, 20.399], [1.915, 0.266, 18.622], [8.862, 2.698, 20.193], [6.215, 8.62, 20.289], [7.288, 6.952, 22.179], [3.554, 1.194, 18.041], [8.41, 3.28, 17.112], [3.32, 2.658, 19.616], [5.165, 10.46, 18.4], [4.656, 5.14, 18.391], [0.518, 1.867, 20.29], [10.191, 6.37, 16.933], [8.572, 0.794, 19.651], [0.242, 4.863, 13.512], [8.699, 5.379, 10.563], [7.155, 5.519, 12.102], [7.266, 1.694, 16.504], [3.466, 1.477, 13.326], [2.458, 7.808, 15.937], [0.892, 5.926, 15.074], [6.06, 7.013, 15.198], [5.852, 8.615, 16.08], [5.666, 2.424, 15.91], [2.206, 8.747, 14.371], [9.606, 10.348, 15.067], [9.838, 6.69, 18.686], [3.82, 8.918, 16.484], [1.19, 3.411, 14.549], [5.89, 2.223, 13.994], [0.275, 1.33, 14.787], [9.919, 3.286, 18.613], [5.268, 1.254, 11.52], [7.461, 3.473, 18.993], [3.091, 4.98, 11.168], [4.218, 1.097, 16.039], [9.8, 9.936, 17.723], [5.685, 7.386, 17.688]]}, "structure_after_r2SCAN": {"cell_angstrom": [10.5, 10.5, 29.0], "elements": "Si O Si Si Si O O O O Si O O Si O O O O O Si O O Si O O Si Si O Si O Si O O O O Si O O Si O Si O O O Si Si O Si Si Si O Si O O O Si O O O O O O O O Si O O O O O Si O O Hf O Hf O O O O O O Hf O O O Hf Hf O Hf O O Hf Hf Hf O O Hf O Hf O O Hf Hf Hf O Hf O O O Hf O O Hf Hf Hf O O O O O O Hf O O Hf O O O O O O O O O O Hf O O Hf Hf O O O O Ta O Ta O Pm O O Ta O O Ta Ta O O O O O O Ta O O O Pm O O O", "tags": "00001001110001000001110011011001110110111000011011000011100110111100100022121212221221212222211121112112212222112212212112211122222111111211111111111111111111111111111111", "positions_angstrom": [[8.664, 9.329, 6.004], [10.185, 8.838, 5.943], [7.684, 6.596, 5.857], [7.259, 2.282, 8.283], [7.744, 8.846, 11.413], [2.057, 10.131, 5.925], [5.978, 1.662, 7.489], [2.932, 6.91, 12.005], [3.743, 9.452, 11.88], [2.734, 2.333, 8.902], [9.453, 3.037, 5.01], [3.985, 9.291, 7.4], [4.941, 5.082, 6.03], [10.101, 10.175, 9.267], [10.035, 4.465, 7.259], [1.264, 8.725, 7.989], [8.048, 9.364, 7.524], [1.68, 3.224, 8.056], [7.469, 8.053, 8.324], [4.282, 3.694, 12.34], [3.551, 7.672, 9.673], [4.596, 2.163, 12.682], [6.226, 5.941, 5.514], [8.746, 0.332, 5.394], [5.291, 4.424, 8.999], [2.904, 8.231, 11.134], [8.416, 2.32, 7.168], [9.126, 0.631, 10.162], [3.995, 3.362, 9.217], [5.539, 1.998, 5.943], [4.389, 0.881, 5.673], [0.251, 6.082, 11.996], [10.223, 7.466, 9.706], [7.811, 1.264, 9.431], [3.386, 0.126, 6.714], [2.121, 1.958, 10.377], [0.69, 5.06, 9.702], [2.026, 5.938, 5.878], [8.72, 10.162, 11.402], [5.046, 10.199, 11.156], [6.727, 3.674, 8.879], [6.88, 1.986, 5.021], [7.811, 8.13, 5.256], [4.512, 8.522, 8.701], [0.859, 4.606, 8.173], [9.998, 1.94, 10.566], [0.852, 2.119, 11.445], [1.22, 8.806, 6.367], [10.093, 6.056, 10.497], [5.305, 5.328, 10.318], [9.922, 4.499, 5.63], [8.8, 5.603, 5.235], [1.813, 5.718, 7.478], [5.887, 7.891, 8.183], [8.957, 9.169, 16.1], [1.036, 3.659, 11.957], [6.303, 9.455, 11.778], [4.932, 5.23, 7.634], [3.539, 5.602, 5.412], [1.55, 8.987, 10.65], [0.591, 1.162, 12.724], [0.9, 5.006, 5.114], [4.919, 9.837, 9.606], [0.517, 8.846, 9.409], [7.726, 8.264, 9.878], [7.991, 7.584, 12.347], [4.967, 3.49, 5.719], [1.839, 7.519, 5.624], [1.192, 4.955, 17.416], [8.409, 1.913, 5.596], [7.998, 6.759, 7.472], [3.024, 1.074, 7.958], [6.042, 4.888, 22.175], [7.154, 3.138, 21.884], [5.113, 3.219, 19.389], [9.875, 10.135, 21.687], [7.328, 9.173, 16.315], [7.484, 1.388, 23.698], [9.752, 2.032, 15.889], [4.676, 1.385, 23.65], [9.874, 3.13, 21.683], [3.378, 10.135, 23.274], [3.079, 6.989, 19.187], [1.906, 10.134, 21.882], [7.155, 10.14, 21.885], [1.17, 6.652, 19.198], [0.79, 1.385, 22.164], [3.281, 5.936, 15.578], [0.792, 8.385, 22.166], [2.234, 8.386, 23.696], [2.233, 1.388, 23.69], [8.63, 3.135, 23.272], [0.792, 4.884, 22.165], [1.33, 3.127, 18.928], [8.834, 4.441, 13.243], [6.582, 3.948, 16.056], [6.043, 8.389, 22.173], [2.081, 2.534, 17.1], [4.955, 6.638, 19.396], [1.155, 7.514, 17.087], [4.626, 10.138, 21.691], [2.171, 4.046, 15.851], [6.474, 10.162, 19.373], [8.629, 10.137, 23.274], [7.486, 4.886, 23.701], [3.343, 10.148, 14.269], [9.928, 1.386, 23.643], [4.676, 4.886, 23.649], [1.904, 6.635, 21.883], [6.04, 1.388, 22.174], [5.0, 2.292, 17.61], [1.655, 0.378, 15.358], [3.378, 6.634, 23.275], [3.376, 3.135, 23.274], [0.036, 10.128, 19.179], [9.873, 6.634, 21.683], [4.676, 8.385, 23.646], [5.218, 9.406, 14.335], [2.233, 4.885, 23.695], [9.265, 7.606, 15.753], [9.077, 4.722, 16.057], [8.632, 6.635, 23.274], [7.486, 8.391, 23.7], [5.867, 4.969, 20.131], [5.155, 5.325, 16.309], [1.103, 4.807, 20.027], [4.625, 6.635, 21.69], [9.928, 4.883, 23.64], [4.625, 3.135, 21.691], [1.905, 3.137, 21.878], [9.928, 8.38, 23.642], [4.12, 3.664, 15.472], [0.618, 8.405, 19.994], [6.003, 1.434, 20.108], [1.769, -0.026, 18.351], [8.718, 2.395, 19.937], [6.085, 8.31, 20.005], [7.154, 6.639, 21.89], [3.412, 0.888, 17.777], [8.31, 3.056, 16.892], [3.187, 2.323, 19.371], [5.024, 10.134, 18.116], [4.489, 4.849, 18.128], [0.378, 1.556, 20.013], [10.051, 6.145, 16.684], [8.44, 0.501, 19.359], [0.092, 4.739, 13.39], [8.64, 5.434, 10.462], [7.141, 5.588, 12.023], [7.188, 1.476, 16.262], [3.328, 1.323, 13.22], [2.226, 7.501, 15.549], [0.828, 5.886, 14.839], [5.939, 6.769, 14.933], [5.683, 8.367, 15.824], [5.558, 2.18, 15.72], [2.003, 8.578, 14.054], [9.473, 10.059, 14.823], [9.665, 6.396, 18.428], [3.635, 8.602, 16.116], [0.945, 3.284, 14.444], [5.783, 2.106, 13.794], [0.15, 1.05, 14.635], [9.792, 3.062, 18.402], [5.085, 1.294, 11.362], [7.333, 3.194, 18.746], [3.018, 4.935, 11.093], [4.145, 0.82, 15.801], [9.668, 9.607, 17.465], [5.519, 7.121, 17.43]]}, "notes_on_the_results": {"known_limit": "Where our DFT code holds a lanthanide's 4f shell in the core, it uses pslibrary's PAW files with an added f projector. That projector was set by agreement with VASP, so a repeat in VASP isn't wholly independent. "}, "run_times": ["melt and quench of 2 cells with the learned potential PET-MAD, 64 runs (170 atoms): 2,063 to 6,745 s each on 4 vCPUs (AMD EPYC, Intel Xeon).", "r²SCAN relaxation in our DFT code, 128 runs (170 atoms): 132 to 729 s each on 16 vCPUs (AMD EPYC, Intel Xeon).", "HSE06 single point in our DFT code, 4 runs (170 atoms): 686 to 1,830 s each on 16 vCPUs (AMD EPYC, Intel Xeon)."]}